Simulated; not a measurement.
{"formula": "Pd17Se15", "space_group": "Pm-3m", "property": "electric field gradients and quadrupole couplings", "method": {"name": "r²SCAN", "program": "dft", "known_error": "In our tests on 74 crystals, 83 quadrupole couplings of various elements lay typically 10% from the measured ones, and within 25% four times in five, though small ones can be far off."}, "notes": ["The gradients are for atoms at rest. Vzz is the tensor's principal value of largest size. A site's number counts its element's sites in the structure's order."], "caution": "Some of these results are doubtful; see the notes after them.", "structure": {"cell": {"a": 10.695}, "sites": [["Pd", "1a", 0, 0, 0], ["Pd", "3c", 0, 0.5, 0.5], ["Pd", "6f", 0.2598, 0.5, 0.5], ["Pd", "24m", 0.1486, 0.1486, 0.3499], ["Se", "6e", 0.2414, 0, 0], ["Se", "12i", 0, 0.3306, 0.3306], ["Se", "12j", 0.5, 0.2699, 0.2699]], "relaxed_in": "r²SCAN", "starting_structure": "a measured one from the Crystallography Open Database"}, "values": {"sites": {"Pd1": {"Vzz_1e21_V_per_m2": 0.0}, "Pd2": {"Vzz_1e21_V_per_m2": null}, "Pd3": {"Vzz_1e21_V_per_m2": null}, "Pd4": {"Vzz_1e21_V_per_m2": null}, "Se1": {"Vzz_1e21_V_per_m2": 8.0, "asymmetry": 0.0, "Vzz_axis": "along ⟨100⟩ (towards a neighbouring Pd)"}, "Se2": {"Vzz_1e21_V_per_m2": -5.7, "asymmetry": 0.61, "Vzz_axis": "along ⟨100⟩"}, "Se3": {"Vzz_1e21_V_per_m2": -4.99, "asymmetry": 0.81, "Vzz_axis": "along ⟨110⟩"}}}, "ground_state": {"method": "r²SCAN", "program": "dft", "energy_above_hull_meV_per_atom": 0, "magnetic_order": "none"}, "notes_on_the_results": {"notes": ["In 10²¹ V/m², Vzz comes out as −8.55 (asymmetry 0.00) at Pd2, −2.92 (asymmetry 0.00) at Pd3 and −8.15 (asymmetry 0.51) at Pd4. That isn't given as a value, since it's what is left of large parts that cancel, on which our codes have disagreed.", "By Löwdin's projections, Se1's p orbital along the axis of Vzz holds 1.43 electrons, and the two across it 1.49 each on average; Se2's p orbital along the axis of Vzz holds 1.48 electrons, and the two across it 1.44 each on average; Se3's p orbital along the axis of Vzz holds 1.47 electrons, and the two across it 1.42 each on average. These counts move charge from anions to cations, so they compare only between sites with like neighbours, and to about 0.03 electron. In our tests an imbalance of under 0.2 electron followed the gradient poorly.", "Where the asymmetry is near 1, Vzz's sign and axis say little."]}, "run_times": {"this_property": ["r²SCAN single point with electric field gradients, 2 runs (64 atoms): 51 s (54 k-points) and 79 s (5×5×5 k-mesh) on 16 vCPUs (AMD EPYC).", "r²SCAN single point (64 atoms, 5×5×5 k-mesh): 2.5 min on 16 vCPUs (AMD EPYC).", "Together these used 74 vCPU-minutes."]}}